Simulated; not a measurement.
{"material": "amorphous Zr₆₅Cu₃₅", "family": "amorphous metals", "design": {"base": "Cu", "second": "Zr", "second_percent": 65, "third": null, "third_percent": 0, "fourth": null, "fourth_percent": 0}, "nominal_atomic_percent": {"Cu": 35.0, "Zr": 65.0}, "method": "One cell of this glass, which learned potentials quenched from the melt and DFT then relaxed. One cell's values scatter about the glass's. So fast a quench leaves more disorder than a real glass has, and the composition may really crystallise or unmix. VASP then calculated the cells in r²SCAN at one k-point, without spin. A cell counts as relaxed if no force is over 0.15 eV/Å. For the moduli, our DFT code relaxed the atoms of this cell further, to a tolerance of 0.01 eV/Å, in r²SCAN at one k-point, at VASP's volume and with spin treated as in VASP. No atom moved by more than 0.10 Å. Our DFT code then relaxed the atoms again under each of six strains, at ±1%. A cell gives no moduli if an atom then moves by over 0.15 Å. One k-point is coarse for a metal, so a finer mesh could move the moduli either way. The moduli are Voigt's averages, an upper bound. Neighbours are counted within the mean of their solid-angle shells, and their means are over the atoms. The mean bond length averages each kind of bond's median. The formation energy is from the elements' crystals and molecules, whose runs had their own cutoff and k-meshes, with no correction.", "check_against_measurements": {"summary": "Against measurements on amorphous metals, this method's mean error, and its root-mean-square error in a change, were: density 3% high and 9% (31 cases); Young's modulus 9% low and 17% (58 cases, and 2 with no value). Over amorphous materials of all sorts, they were 1% high and 2% for 50 bond lengths, and 1% high and 13% for 53 coordination numbers. No formation energy or thermal conductivity was compared. Magnetisations were compared almost only for alloys rich in Fe, Co and Ni. The spins start parallel, so a dilute alloy can keep a moment here and really be no ferromagnet, as Co₄₅Y₅₅ did, with 0.12 T. Moduli for which DFT relaxed the atoms under strain, as here, weren't compared with measurements. In those that were, a learned potential proposed how the atoms shift, which relaxes them less fully, and so gives stiffer values. So this record's method is probably further below measured moduli, on average, than that comparison shows.", "properties": {"density": {"bar": "missed, with an error in a change of 9%, against a bar of 5.5% and 80% for predicting no change", "least_change_taken_as_resolved": "10%"}, "Young's modulus": {"bar": "unchecked", "least_change_taken_as_resolved": "22%"}}}, "atoms_in_the_cell": {"Cu": 34, "Zr": 64}, "density_g_per_cm3": 7.066, "youngs_modulus_gpa": 62.256, "mean_coordination": 12.122, "mean_bond_length_angstrom": 3.0, "formation_energy_ev_per_atom": -0.015, "bulk_modulus_gpa": 107.107, "shear_modulus_gpa": 22.185, "failures": [], "structure_from_the_learned_potential": {"cubic_cell_side_angstrom": 12.356, "positions_angstrom": {"Cu": [[11.602, 10.58, 3.077], [7.411, 2.954, 9.519], [10.571, 8.436, 1.601], [10.7, 6.204, 2.866], [7.572, 9.221, 11.961], [7.745, 1.47, 11.684], [11.628, 7.537, 9.105], [4.755, 12.133, 10.247], [8.447, 9.923, 9.605], [6.275, 9.544, 1.714], [5.422, 4.043, 3.025], [7.095, 4.234, 5.231], [12.245, 7.257, 0.295], [8.956, 10.922, 7.324], [5.832, 1.837, 1.311], [6.84, 12.201, 6.65], [1.712, 10.832, 9.774], [5.974, 5.735, 1.274], [6.401, 4.531, 7.905], [6.421, 11.781, 2.922], [1.335, 2.193, 1.469], [2.719, 6.155, 11.649], [1.852, 4.159, 6.42], [10.626, 0.602, 3.627], [3.698, 3.756, 8.326], [4.732, 6.337, 7.692], [9.648, 2.764, 0.596], [5.943, 10.024, 10.256], [11.996, 3.02, 12.174], [2.232, 8.234, 0.816], [10.349, 3.641, 7.916], [7.596, 6.576, 11.792], [11.962, 7.817, 5.491], [8.982, 2.487, 4.395]], "Zr": [[3.516, 10.331, 11.777], [8.669, 12.09, 4.934], [1.174, 8.858, 7.601], [3.867, 0.45, 2.623], [2.796, 1.304, 9.098], [0.118, 0.571, 10.53], [8.292, 1.198, 2.046], [8.144, 4.512, 2.762], [9.768, 5.153, 5.271], [5.415, 1.812, 7.524], [11.85, 5.753, 7.241], [0.461, 2.903, 8.424], [6.967, 7.599, 9.52], [5.023, 7.759, 12.332], [8.883, 5.403, 9.256], [0.92, 0.566, 3.872], [6.568, 9.746, 7.528], [7.368, 0.062, 9.312], [3.16, 6.282, 2.483], [5.043, 5.263, 10.271], [12.035, 10.195, 12.26], [10.168, 5.414, 0.412], [5.772, 6.663, 3.793], [1.878, 10.168, 4.971], [8.235, 2.492, 6.955], [10.434, 0.66, 8.04], [2.343, 6.875, 5.486], [1.295, 8.251, 10.66], [2.143, 5.924, 8.656], [2.819, 0.813, 12.257], [1.0, 4.953, 1.197], [4.069, 3.798, 0.771], [11.222, 10.35, 9.169], [3.986, 8.34, 9.356], [7.203, 6.776, 6.407], [6.897, 9.544, 4.411], [2.896, 1.692, 5.933], [9.928, 8.105, 11.128], [9.554, 8.205, 7.566], [6.339, 11.652, 0.169], [0.893, 12.199, 7.232], [5.213, 2.243, 10.793], [2.114, 3.494, 10.952], [3.795, 11.13, 7.999], [9.525, 11.675, 11.49], [11.203, 3.21, 2.759], [4.425, 8.611, 6.048], [0.418, 5.122, 4.399], [2.672, 3.317, 3.471], [11.963, 5.247, 10.418], [8.069, 7.57, 1.815], [11.602, 2.364, 5.686], [4.66, 11.539, 5.25], [9.081, 10.607, 2.048], [7.344, 4.029, 12.144], [11.458, 0.59, 1.112], [9.949, 2.548, 10.395], [1.622, 10.88, 1.839], [11.313, 10.609, 5.795], [4.501, 4.472, 5.766], [3.985, 9.261, 2.964], [9.63, 8.366, 4.384], [0.499, 8.067, 2.917], [6.009, 1.837, 4.383]]}}, "structure_relaxed_by_dft": {"cubic_cell_side_angstrom": 12.341, "positions_angstrom": {"Cu": [[11.796, 10.586, 2.94], [7.126, 2.997, 9.649], [10.638, 8.573, 1.563], [10.735, 6.139, 2.652], [7.548, 9.215, 11.952], [7.632, 1.363, 11.755], [11.56, 7.515, 9.148], [4.913, 12.183, 10.063], [8.413, 9.926, 9.644], [6.685, 9.395, 1.93], [5.485, 4.08, 3.036], [7.131, 4.25, 5.165], [12.115, 7.264, 0.234], [8.923, 10.818, 7.257], [5.909, 1.882, 1.428], [6.757, 12.229, 6.703], [1.466, 10.851, 9.66], [5.948, 5.809, 1.229], [6.334, 4.528, 7.948], [6.427, 11.753, 3.036], [1.375, 2.368, 1.532], [2.79, 6.152, 11.633], [1.856, 4.202, 6.328], [10.658, 0.534, 3.704], [3.581, 3.674, 8.328], [4.645, 6.246, 7.716], [9.677, 2.572, 0.522], [5.888, 10.001, 10.318], [12.008, 3.016, 12.124], [2.244, 8.153, 0.827], [10.405, 3.743, 7.864], [7.556, 6.479, 11.68], [11.952, 7.884, 5.47], [8.993, 2.48, 4.469]], "Zr": [[3.384, 10.408, 11.384], [8.591, 12.194, 5.008], [1.12, 8.908, 7.633], [3.839, 0.632, 2.544], [2.636, 1.151, 9.107], [12.225, 0.71, 10.441], [8.325, 1.152, 2.098], [8.249, 4.429, 2.785], [9.763, 5.215, 5.378], [5.36, 1.813, 7.683], [11.928, 5.86, 7.183], [0.506, 2.986, 8.294], [6.919, 7.582, 9.497], [4.974, 7.906, 12.321], [8.851, 5.391, 9.296], [0.995, 0.534, 3.786], [6.521, 9.797, 7.657], [7.534, 0.155, 9.328], [3.262, 6.401, 2.652], [5.073, 5.159, 10.329], [12.094, 10.302, 12.161], [10.19, 5.233, 0.198], [6.098, 6.718, 3.725], [1.882, 10.089, 4.878], [8.196, 2.579, 7.067], [10.425, 0.705, 7.85], [2.333, 6.845, 5.662], [1.276, 8.221, 10.678], [2.085, 5.882, 8.747], [2.45, 0.724, 12.193], [1.042, 5.096, 1.162], [3.989, 3.854, 0.848], [11.041, 10.35, 9.139], [3.954, 8.262, 9.252], [7.154, 6.726, 6.487], [7.033, 9.56, 4.677], [2.938, 1.683, 5.96], [9.895, 8.099, 11.115], [9.517, 8.116, 7.507], [6.103, 11.52, 0.36], [0.899, 12.14, 7.078], [5.017, 2.125, 11.09], [2.129, 3.466, 10.924], [3.807, 11.135, 7.906], [9.454, 11.633, 11.649], [11.22, 3.187, 2.695], [4.502, 8.557, 5.935], [0.377, 5.143, 4.285], [2.687, 3.416, 3.548], [11.896, 5.14, 10.315], [8.293, 7.402, 1.642], [11.588, 2.444, 5.56], [4.598, 11.522, 5.121], [9.128, 10.619, 2.238], [7.287, 3.941, 12.254], [11.516, 0.577, 1.155], [9.725, 2.549, 10.254], [1.912, 10.661, 1.754], [11.261, 10.601, 5.651], [4.546, 4.47, 5.755], [4.278, 9.307, 2.892], [9.579, 8.225, 4.323], [0.465, 7.982, 2.941], [5.959, 1.855, 4.497]]}}, "run_times": ["tight r²SCAN relaxation in our DFT code, 5 runs (97 to 102 atoms): 60 to 200 s each on 16 vCPUs (AMD EPYC, Intel Xeon).", "r²SCAN relaxations in our DFT code at a strain of each sign, 21 runs (97 to 102 atoms): 78 to 286 s each on 16 vCPUs (AMD EPYC, Intel Xeon)."]}